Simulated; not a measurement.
{"formula": "MgCdSe2", "space_group": "R3m", "property": "point defect", "of": {"defect": "Mg vacancy"}, "method": {"name": "HSE06 supercell at one k-point, with the atoms held where r²SCAN+rVV10 left them after a search in PBEsol, and corrected for its size", "program": "VASP 6.6.1, with our DFT code for the band gap and the permittivities, and pydefect 0.10.1 for the correction", "known_error": "This sort of defect wasn't checked systematically, but donors' levels deeper than 0.1 eV were 0.3 eV from measured ones on average, and anion vacancies' 0.5 eV; it binds localised holes less deeply than our study in r²SCAN, by up to 2 eV in the widest gaps."}, "notes": ["Charges from +4 to −2 were calculated, in a supercell of 48 atoms whose images lie 11.3 Å apart. There, at one mean-value k-point, away from Γ, VASP relaxed 46 defect structures with PBEsol, and then, with r²SCAN+rVV10, the best at each charge that the defect held. A relaxation stops, often at its first step in the second functional, once it is predicted to gain under 4 meV more in the first or 8 meV in the second, and that gain is counted. One that runs out of steps may have up to 50 meV left. The size correction (after Kumagai and Oba) uses a static permittivity of 7.9 to 8.1 by axis.", "VASP then ran HSE06 on six of the defect's structures and on the perfect cell, with the atoms held. Those are the states that were stable in r²SCAN or might become so, and the hybrid hasn't tested any other charge. The valence-band top is the perfect cell's highest level, moved by r²SCAN's step from its k-point to the true top, and the gap of 2.3 eV is HSE06's by our DFT code.", "At a charge of 0 or above, the vacancy's holes can bond the anions around it in many ways. So further starting structures brought those anions together, or moved one towards the empty site. The most promising new structures, if any, were also relaxed in r²SCAN+rVV10, and count where it finds them clearly lower. A still lower one isn't ruled out.", "The remaining notes are on the crystal's structure and ground state.", "The gap in r²SCAN+rVV10 is typically 20 to 30% too narrow, by our tests."], "caution": "Some of these results are doubtful; see the notes after them.", "structure": {"cell": {"a": 4.256, "c": 20.802}, "sites": [["Mg", "3a", 0, 0, 0], ["Cd", "3a", 0, 0, 0.4979], ["Se", "3a", 0, 0, 0.3709], ["Se", "3a", 0, 0, 0.8768]], "relaxed_in": "r²SCAN+rVV10", "starting_structure": "a calculated one from the Alexandria database"}, "values": {"host_band_gap_eV": 2.31, "stable_charges": [2, 0, -2], "further_charges_may_be_stable": true, "transition_levels": [{"charges": "+2/0", "above_valence_band_eV": 0.73, "below_conduction_band_eV": 1.58}, {"charges": "0/-2", "above_valence_band_eV": 0.91, "below_conduction_band_eV": 1.4}]}, "ground_state": {"method": "r²SCAN+rVV10", "program": "our DFT code", "energy_above_hull_meV_per_atom": 15, "magnetic_order": "none"}, "notes_on_the_results": {"notes": ["As the Fermi level rises through the gap, the defect's charge goes from +2 to 0, then −2. (+2/0) lies 0.73 eV above the valence-band top and 1.58 eV below the conduction-band bottom. It takes more than one electron at once (negative U), and there the charge +1 lies 0.37 eV higher. (0/−2) lies 0.91 eV above the valence-band top and 1.40 eV below the conduction-band bottom. It takes more than one electron at once, but there the charge −1 lies 0.02 eV higher, so near that a negative U isn't shown.", "Counting from the valence-band top, the study from r²SCAN+rVV10's energies, in the same gap, has (+2/−1) unsettled at 0.49 eV; (−1/−2) at 1.34 eV. That study's energy at a charge of −1 isn't plain r²SCAN's, whose self-interaction tends to spread a carrier. The trapped hole's energy is taken from its orbital, as calculated in the same structure without that carrier.", "At a charge of −2, its 4 nearest Se (at first 2.57 Å away) move about 0.1 Å inwards. At a charge of 0, its 4 nearest Se (at first 2.57 Å away) move by 0.1 to 0.6 Å inwards, and two Se have formed a bond of 2.43 Å. At a charge of +2, one Se atom nearby moves 3.1 Å, into the empty site, and then has 3 Se at 2.59 to 2.63 Å.", "With self-interaction taken out, the study in r²SCAN traps a hole 1.34 eV from the valence-band top, at a charge of −1. Methods can differ by half an eV or more on such a carrier, even on one structure.", "At a charge of +2 it has in effect become Se on Mg's site beside a vacancy of Se. No barrier to that change was calculated, so a plain vacancy may persist, with other levels. Only the nearest neighbours are listed, so longer bonds may be left out.", "Another form of this crystal is 1 meV per atom lower, so this one may be unstable to a distortion that this supercell can't hold."]}, "run_times": {"this_property": ["Our DFT code, r²SCAN single point, 2 runs (4 atoms): 6 s (108 k-points) and 9 s (392 k-points) on 4 vCPUs (AMD EPYC).", "Our DFT code, r²SCAN single point with band energies, 3 runs (4 atoms): from 6 s (108 k-points, bands at 3 k-points) to 9 s (108 k-points, bands at 68 k-points) on 4 vCPUs, summing to 21 s.", "Our DFT code, HSE06 single point (4 atoms, 108 k-points): 11 s on 16 vCPUs (Intel Xeon).", "Our DFT code, r²SCAN DFPT Γ-point phonons, permittivity and Born charges with their ground state (4 atoms, 196 k-points, further k-points of its own for the field's response): 69 s on 4 vCPUs (Intel Xeon).", "pydefect, finite-size charge corrections, 57 runs: 1 to 4 s each on 4 vCPUs, summing to 2.1 min.", "Its runs, timed or not, include those on the perfect crystal, and the semilocal search for the defect's structures."]}}